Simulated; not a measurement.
{"formula": "BaZrO3", "space_group": "Pm-3m", "property": "the electronic and static permittivities, Born charges and optical vibrations at Γ", "method": {"name": "the dielectric response, starting from the crystal as relaxed in BLYP", "program": "our DFT code", "run_in": "BLYP", "as_run": ["Our DFT code calculated the response to a field and the vibrations at Γ by perturbation theory in BLYP, for the relaxed crystal."], "by_quantity": ["birefringence: BLYP, of the electrons alone, at long wavelengths; in size", "refractive index: BLYP, of the electrons alone, at long wavelengths"], "in_general": "Perturbation theory gives the electronic permittivity and, except in most magnets, the Born charges. Where it can't take the ground state's functional, another stands in. Harmonic vibrations give the ions' part. Against measurements, r²SCAN's electronic permittivity was typically 5% off (HSE06's 2%), at worst 31% high or 66% low, and the top frequency 3%. Across 120 crystals, r²SCAN's static permittivity was typically 4% off below 20, and 21% above. Our DFT code gives the electrons' response and force constants. A repeat uses VASP. Our own scripts take slopes where runs give only forces or Berry phases, impose symmetry and sum rules, find the modes, and apply Gonze and Lee's formulas."}, "notes": ["Our DFT code calculated the response to a field and the vibrations at Γ by perturbation theory in BLYP, for the relaxed crystal."], "values": {"electronic_permittivity": 4.74, "static_permittivity": 86.0, "refractive_index": 2.177, "birefringence": 0, "lowest_optical_vibration_at_Γ_in_cm⁻¹": 85, "highest_vibration_at_Γ_without_the_longitudinal_shift_in_cm⁻¹": 456, "highest_vibration_at_Γ_with_the_longitudinal_shift_in_cm⁻¹": 644}, "structure": {"cell": {"a": 4.27}, "sites": [["Ba", "1a", 0, 0, 0], ["Zr", "1b", 0.5, 0.5, 0.5], ["O", "3c", 0, 0.5, 0.5]], "relaxed_in": "BLYP", "starting_structure": "a measured one from the Crystallography Open Database"}, "notes_on_the_results": {"notes": ["Electronic permittivity ε∞, with the ions held: 4.74. Well below the gap and above the vibrations, the mean gives a refractive index of 2.177.", "Born charges in e, as means over directions: Ba +2.72, Zr +6.09, O −2.94 (principal values −4.82, −2.00 and −2.00).", "Static permittivity, with the ions free and the cell held: 86.0. Of the 81.3 that the ions add to the mean, 55.2 comes from the vibration at 85 cm⁻¹ (kinetic energy 49% O and 42% Ba) and 24.3 from that at 177 cm⁻¹ (58% Zr and 34% O). The polar vibrations' mean frequency, weighted by what each adds and taken over inverse squares, is 98 cm⁻¹.", "Optical vibrations at Γ, without the longitudinal shift, in cm⁻¹: 85* (×3), 177* (×3), 195 (×3), 456* (×3). Those marked * are infrared-active. The lowest one's kinetic energy is 49% O and 42% Ba, and the highest one's 100% O. With the field that a long polar wave brings, the highest frequency in any direction is 644 cm⁻¹, and that vibration's kinetic energy is 86% O and 12% Zr."]}, "run_times": {"this_calculation": ["Our DFT code, BLYP DFPT Γ-point phonons, permittivity and Born charges with their ground state (5 atoms, 108 k-points, 144-point k-mesh for the field's response in a reduced basis): 28 s on 4 vCPUs (Intel Xeon)."]}}